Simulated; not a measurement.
{"material": "amorphous In₆₂Zn₃₈ oxide", "family": "amorphous oxide semiconductors", "design": {"base": "In", "second": "Zn", "second_percent": 38, "third": null, "third_percent": 0, "fourth": null, "fourth_percent": 0}, "nominal_atomic_percent": {"In": 26.84, "O": 56.71, "Zn": 16.45}, "method": "The learned potential PET-MAD-S 1.6 cooled 6 melts of about 97 atoms (starting temperature 2900 to 3400 K) at 67 to 220 K/ps, with its pressure corrected to DFT's, to 45% of their starting temperature, and then to 300 K in a few ps. r²SCAN+rVV10 then relaxed each glass's atoms and volume at 0 K. Springs kept the hot anions from pairing. So fast a quench leaves more disorder than a real glass has, and the composition may really crystallise or unmix. VASP then calculated the cells in r²SCAN+rVV10 at one k-point, without spin. A cell counts as relaxed if no force is over 0.15 eV/Å. A learned potential proposes how the ions follow a strain or a field, and directions in which it slides are pinned. That can leave one cell's modulus a fifth too high. The moduli are Voigt's averages, an upper bound. Neighbours are counted within 1.32 times the cation's usual distance to its three nearest anions, and their means are over the cations. The mean bond length averages each kind of bond's median. The formation energy is from the elements' crystals and molecules, whose runs had their own cutoff and k-meshes, with no correction. The electrons' responses are plain r²SCAN's. ε∞ is from our DFT code, by perturbation theory on a 3×3×3 mesh, with the cells as VASP had relaxed them. The ions' part of κ is VASP's, with Born charges from a finite field at one k-point. The spectrum is VASP's, of independent electrons on a 3×3×3 mesh, with the empty bands raised by HSE06's shift. Tauc's line is fitted where α is 30,000 to 200,000 per cm, and no gap is given where it ends well below the cells' lowest transitions. The index is at 633 nm, from our DFT code's ε∞, with that spectrum's dispersion.", "check_against_measurements": {"summary": "Against measurements on dense films and bulk glasses of oxides and oxynitrides, this method's mean error, and its root-mean-square error in a change, were: density 1% low and 5% (45 cases); Young's modulus 18% low and 21% (29 cases); index 1% high and 3% (34 cases); dielectric constant κ 3% low and 37% (76 cases); Tauc gap 13% low and 23% (31 cases, and 1 with no value). Over amorphous materials of all sorts, they were 1% high and 2% for 50 bond lengths, and 1% high and 13% for 53 coordination numbers. No formation energy or thermal conductivity was compared. Those cases had ε∞ from VASP's finite field at one k-point, so the index and κ with our DFT code's ε∞ haven't been compared with measurements.", "properties": {"density": {"bar": "met", "least_change_taken_as_resolved": "12%"}, "Young's modulus": {"bar": "missed, with an error in a change of 21% (23% among films), against a bar of 11% and 64% for predicting no change", "least_change_taken_as_resolved": "26%"}, "refractive index": {"bar": "missed, with an error in a change of 4.1% among films, against a bar of 3.5% and 19% for predicting no change", "least_change_taken_as_resolved": "7%"}, "dielectric constant κ": {"bar": "missed, with an error in a change of 37% (45% among films), against a bar of 15% and 90% for predicting no change", "least_change_taken_as_resolved": "57%"}, "mean bond length": {"bar": "missed, with an error in a change of 2.7% among films, against a bar of 2% and 22% for predicting no change", "least_change_taken_as_resolved": "4%"}, "mean coordination number": {"bar": "missed, with an error in a change of 13% (15% among films), against a bar of 10% and 69% for predicting no change", "least_change_taken_as_resolved": "17%"}}}, "density_g_per_cm3": {"mean": 6.444, "standard_error": 0.044, "cells": 6}, "youngs_modulus_gpa": {"mean": 104.497, "standard_error": 3.93, "cells": 6}, "refractive_index": {"mean": 2.203, "standard_error": 0.005, "cells": 4}, "static_dielectric_constant": {"mean": 13.916, "standard_error": 0.384, "cells": 4}, "mean_coordination": {"mean": 5.048, "standard_error": 0.036, "cells": 6}, "mean_bond_length_angstrom": {"mean": 2.106, "standard_error": 0.004, "cells": 6}, "formation_energy_ev_per_atom": {"mean": -1.695, "standard_error": 0.005, "cells": 6}, "reuss_lower_bound_on_youngs_modulus_gpa": 92.415, "neighbours": {"In": {"O": {"number": 5.519, "median_distance_angstrom": 2.157}}, "O": {"In": {"number": 2.609, "median_distance_angstrom": 2.157}, "Zn": {"number": 1.245, "median_distance_angstrom": 2.0}}, "Zn": {"O": {"number": 4.281, "median_distance_angstrom": 2.0}}}, "notes_on_the_results": {"remarks": ["3 of the 6 melts showed Bragg peaks at first, and ended amorphous only when cooled again, faster.", "HSE06's highest filled and lowest empty levels at Γ, which may be a defect's, lie 2.15, 2.23, 2.33, 2.02 eV apart in the cells. It puts the six levels on each side of the gap 1.15 eV further apart, on average, than r²SCAN does.", "No Tauc gap is given, since the fitted line ends below the cells' lowest transitions.", "The cells' own indices are 2.217, 2.195, 2.198, 2.201, and those cells' mean density is 6.432 g/cm³."]}, "run_times": ["melt and quench on the learned potential PET-MAD-S 1.6, 2 runs (97 atoms): 3,447 to 5,410 s each on 16 vCPUs (AMD EPYC, Intel Xeon).", "r²SCAN response to a field in our DFT code, 4 runs (97 atoms): 27 to 47 s each on one H100."]}